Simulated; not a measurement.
{"formula": "MoP2", "space_group": "Cmc2_1", "property": "surface energy and work function", "of": {"face": "(1 0 0)", "termination": "half a plane of MoP2, with MoP2 at 1.58 Å beneath it as cut"}, "method": {"name": "r²SCAN on a slab", "program": "dft", "known_error": "In our r²SCAN tests, work functions were 0.2 eV too low on average and up to 0.7 (37 faces of 16 crystals), and five elements' mean surface energies within 21% of measurement; compounds' are untested."}, "notes": ["The surface stress is rough: in our test on one face of a metal, it went from 0.8 to 1.9 N/m with the mesh and the thickness.", "The cut leaves half of one plane on each side, and a face that ends in a whole plane can have very different values.", "The cut breaks 21.4 Mo–P (2.48 to 2.50 Å) and 10.7 Mo–Mo (3.16 to 3.26 Å) bonds per nm², for the two new faces together.", "The slab is bare and stoichiometric. A learned potential (PET-OMat) chose its cut and starting positions, from which r²SCAN relaxed it. A reconstruction may have been missed, and no other thickness was tried."], "caution": "The crystal's structure or ground state is in some doubt; see the notes after the results.", "values": {"surface_energy_J_per_m2": 2.1, "work_function_eV": 4.11, "tensile_surface_stress_averaged_over_directions_N_per_m": 1.6, "outer_atoms_move_out_from_slab_middle_A": {"Mo": -0.17, "P": -0.08}}, "structure": {"cell": {"a": 3.162, "b": 11.197, "c": 5.001}, "sites": [["Mo", "4a", 0, 0.0934, 0], ["P", "4a", 0, 0.2995, 0.1967], ["P", "4a", 0, 0.4311, 0.8808]], "relaxed_in": "r²SCAN", "starting_structure": "a calculated one from the Materials Project", "slab": {"atoms": 42, "thickness_A": 11.1, "surface_cell": {"a": 5.0, "b": 11.2, "gamma": 90.0}}}, "ground_state": {"method": "r²SCAN", "program": "dft", "energy_above_hull_meV_per_atom": 0, "magnetic_order": "none"}, "notes_on_the_results": {"notes": ["Another cut of this face gives 2.43 J/m².", "The remaining notes are on the crystal's structure and ground state.", "Learned potentials relaxed some other structures of this formula and put them higher, and DFT didn't calculate them, so one may still be lower."]}, "run_times": {"this_property": ["The learned potential PET-OMat, first guess at the structure, which DFT may not use (6 atoms): 9 s on 4 vCPUs (AMD EPYC).", "The learned potential PET-OMat, screening and relaxations of candidate slabs, 3 runs (at most 112 atoms): from 25 s (1 face) to 2.3 min (13 faces) on 16 vCPUs, summing to 3.2 min.", "r²SCAN relaxation in a fixed cell, 5 runs (cell with vacuum): from 16 s (18 atoms, 96 k-points, 6 steps) to 2.8 min (48 atoms, 30 k-points, 6 steps) on 16 vCPUs (AMD EPYC), summing to 6.8 min.", "r²SCAN single point, 3 runs: from 47 s (6 atoms, 2,376 k-points) to 97 s (18 atoms, 198 k-points, cell with vacuum) on 4 vCPUs (Intel Xeon), summing to 3.4 min.", "r²SCAN single point, 6 runs: from 24 s (6 atoms, 2,255 k-points) to 2.0 min (48 atoms, 72 k-points, cell with vacuum) on 16 vCPUs, summing to 6.8 min.", "Together these used 4.7 vCPU-hours.", "These runs were for 5 cuts of its faces together."]}}